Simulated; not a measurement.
{"formula": "BaSrInSbO6", "space_group": "F-43m", "property": "Raman spectrum", "method": {"name": "harmonic modes at Γ, from force constants, Born charges and Raman tensors by perturbation theory in r²SCAN, with Placzek's formula for a powder's areas at 532 nm and 300 K, off resonance", "program": "The DFT code, with our own scripts for the modes, their symmetries and their areas", "known_error": "In our tests on 40 insulators, half of 110 measured Raman lines were met within 1.4%, and nine in ten within 7%; none of those crystals had an imaginary mode at Γ."}, "notes": ["Strongest means of largest area. Widths aren't calculated, and a narrow line may stand taller.", "Only a few kinds of bond are examined in naming a mode's motion, so it may also stretch others.", "Polar modes are given at their transverse frequencies, with only the Raman area that is scattered within about 15 cm⁻¹ of those. Their longitudinal and oblique waves scatter at other frequencies, and are left out of the lines, the total and the shares.", "Stability away from Γ wasn't calculated.", "The values leave out spin–orbit coupling.", "The remaining notes are on the crystal's structure and ground state.", "The gap of an oxide of Zn, Cd, In or tetravalent Sn in r²SCAN is often half the real one."], "caution": "Some of these results are doubtful; see the notes after them.", "structure": {"cell": {"a": 8.221}, "sites": [["Ba", "4a", 0, 0, 0], ["Sr", "4b", 0.5, 0.5, 0.5], ["In", "4c", 0.25, 0.25, 0.25], ["Sb", "4d", 0.75, 0.75, 0.75], ["O", "24g", 0.5095, 0.25, 0.25]], "relaxed_in": "r²SCAN", "starting_structure": "a calculated one from the Materials Project"}, "values": {"lines_allowed_by_symmetry": 8, "strongest_line_cm-1": null, "strongest_line_percent_of_area": null, "strongest_line_efficiency_1e-9_per_cm_per_sr": null, "total_efficiency_1e-9_per_cm_per_sr": null, "lines": [{"frequency_cm-1": 72, "symmetry": "T2", "area_percent_of_strongest": null, "kinetic_energy_and_motion": "Sr 78%, O 15%"}, {"frequency_cm-1": 128, "symmetry": "T2", "area_percent_of_strongest": null, "kinetic_energy_and_motion": "Ba 74%"}, {"frequency_cm-1": 215, "symmetry": "T2", "area_percent_of_strongest": null, "kinetic_energy_and_motion": "In 59%, O 36%"}, {"frequency_cm-1": 310, "symmetry": "T2", "area_percent_of_strongest": null, "kinetic_energy_and_motion": "Sb 58%, O 32%"}, {"frequency_cm-1": 359, "symmetry": "T2", "area_percent_of_strongest": null, "kinetic_energy_and_motion": "O 98%"}, {"frequency_cm-1": 536, "symmetry": "E", "area_percent_of_strongest": null, "kinetic_energy_and_motion": "O 100%; stretches Sb–O"}, {"frequency_cm-1": 663, "symmetry": "T2", "area_percent_of_strongest": null, "kinetic_energy_and_motion": "O 93%; stretches Sb–O"}, {"frequency_cm-1": 784, "symmetry": "A1", "area_percent_of_strongest": null, "kinetic_energy_and_motion": "O 100%; stretches Sb–O"}], "optical_modes_by_where_symmetry_allows_them": {"Raman": "A1 + E", "Raman and infrared": "6T2", "neither Raman nor infrared": "2T1"}, "mean_electronic_permittivity": 4.04}, "ground_state": {"method": "r²SCAN", "program": "dft", "energy_above_hull_meV_per_atom": 24, "magnetic_order": "none"}, "notes_on_the_results": {"notes": ["By the unsettled areas, the line of largest area, at 784 cm⁻¹ and of symmetry A1, has an efficiency of 120 × 10⁻⁹ per cm and steradian, and 77% of the area of all the transverse lines. Together, they have 155 × 10⁻⁹ per cm and steradian.", "No strongest line or area counts as a value, since the structure is unstable as calculated.", "In the vibration at 784 cm⁻¹, with the largest move of an atom taken as 0.1 Å, the first-order changes of length include +0.10 Å for Sb–O (1.98 Å long) and −0.10 Å for In–O (2.13 Å long).", "With a least direct gap of only 1.93 eV in r²SCAN, the Raman strengths are rough, and in our test a gap of 1.2 eV gave ZnO the wrong strongest line. They grow fast as a gap narrows, so any error in the gap shows in them, and a laser of 2.33 eV that is near the real gap, or above it, gives other strengths, by resonance.", "An imaginary frequency means that in r²SCAN the crystal would distort along that vibration. Moving the atoms along the vibration at 126i cm⁻¹ would lower the space group to I-4, R3 or Cm, or further, depending on how its components are combined.", "An imaginary mode, T1 at 126i cm⁻¹, isn't Raman-active, and so isn't among the lines."]}, "run_times": {"this_property": ["r²SCAN DFPT Γ-point phonons, permittivity and Born charges with their ground state (10 atoms, 5×5×5 k-mesh, further k-points of its own for the field's response): 21 s on 16 vCPUs (AMD EPYC).", "r²SCAN DFPT Raman tensors and χ⁽²⁾ with their ground state (10 atoms, 4×4×4 k-mesh, 6×6×6 k-mesh for the density and further k-points of its own for the field's response): 76 s on 16 vCPUs (Intel Xeon).", "Together these used 26 vCPU-minutes."]}}